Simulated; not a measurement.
{"formula": "Ba2LuSbO6", "space_group": "Fm-3m", "property": "surface energy and band edges", "of": {"face": "(1 1 1)", "termination": "half a plane of Lu, with BaO3 at 1.25 Å beneath it as cut"}, "method": {"name": "r²SCAN on a slab, with HSE06 for the band edges that are marked so", "program": "dft", "known_error": "In our tests on ten faces, ionisation energies were on average 0.4 eV off in HSE06 and 0.8 in r²SCAN, and up to 1.1 and 1.7 too low (MgO), and seven faces' affinities 0.3 and 0.4 eV off on average, and up to 0.9 and 1.2; the surface energy is untested."}, "notes": ["The band edges are the crystal's own, and leave out the face's states in the gap.", "The cut leaves half of one plane on each side, and a face that ends in a whole plane can have very different values.", "The cut breaks 19.8 Ba–O (2.96 Å) and 9.9 Lu–O (2.19 Å) bonds per nm², for the two new faces together.", "The slab is bare and stoichiometric. A learned potential (PET-OMat) chose its cut and starting positions, from which r²SCAN relaxed it, with its middle held. A reconstruction may have been missed.", "The values leave out spin–orbit coupling.", "The remaining notes are on the crystal's structure and ground state.", "The gap in r²SCAN is typically 20 to 30% too narrow, by our tests."], "caution": "Some of these results are doubtful; see the notes after them.", "structure": {"cell": {"a": 8.365}, "sites": [["Ba", "8c", 0.25, 0.25, 0.25], ["Lu", "4a", 0, 0, 0], ["Sb", "4b", 0.5, 0.5, 0.5], ["O", "24e", 0.2617, 0, 0]], "relaxed_in": "r²SCAN", "starting_structure": "a calculated one from the Materials Project", "slab": {"atoms": 100, "thickness_A": 24.1, "surface_cell": {"a": 5.91, "b": 10.24, "gamma": 90.0}}}, "values": {"surface_energy_J_per_m2": 1.73, "ionisation_energy_eV": 3.39, "electron_affinity_eV": -1.01, "ionisation_energy_hse06_eV": 3.99, "electron_affinity_hse06_eV": -1.42, "gap_at_face_eV": 1.64, "filled_surface_states_above_valence_top_eV": 0.3, "empty_surface_states_below_conduction_bottom_eV": 2.46, "tensile_surface_stress_averaged_over_directions_N_per_m": -0.2, "outer_atoms_move_out_from_slab_middle_A": {"Lu": -0.25}}, "ground_state": {"method": "r²SCAN", "program": "dft", "energy_above_hull_meV_per_atom": 0, "magnetic_order": "none"}, "notes_on_the_results": {"notes": ["The lowest of the face's empty states lies only 1.45 eV under the vacuum level, and so may reach well outside the face.", "The remaining notes are on the crystal's structure and ground state.", "Learned potentials relaxed some other structures of this formula and put them higher, and DFT didn't calculate them, so one may still be lower."]}, "run_times": {"this_property": ["The learned potential PET-OMat, first guess at the structure, which DFT may not use (10 atoms): 11 s on 4 vCPUs (AMD EPYC).", "The learned potential PET-OMat, screening and relaxations of candidate slabs, 3 runs (at most 128 atoms): from 77 s (1 face) to 3.7 min (7 faces) on 16 vCPUs (AMD EPYC), summing to 6.6 min.", "r²SCAN single point, 9 runs: from 10 s (10 atoms, 96 k-points) to 82 s (50 atoms, 16 k-points, cell with vacuum) on 4 vCPUs (AMD EPYC), summing to 5.8 min.", "r²SCAN single point, 4 runs (cell with vacuum): from 17 s (60 atoms, 6 k-points) to 47 s (100 atoms, 8 k-points) on 16 vCPUs (AMD EPYC), summing to 1.9 min.", "r²SCAN relaxation in a fixed cell, 6 runs (cell with vacuum): from 13 s (30 atoms, 9 k-points, 5 steps) to 60 s (100 atoms, 6 k-points, 6 steps) on 16 vCPUs (AMD EPYC), summing to 3.0 min.", "r²SCAN single point with band energies, 3 runs (cell with vacuum): from 47 s (50 atoms, 16 k-points, bands at 17 k-points) to 1.9 min (100 atoms, 8 k-points, bands at 18 k-points) on 16 vCPUs (AMD EPYC), summing to 3.7 min.", "r²SCAN single point with band energies (10 atoms, 4×4×4 k-mesh, bands at 1 k-point): 7 s on 4 vCPUs (AMD EPYC).", "HSE06 single point with band energies (10 atoms, 4×4×4 k-mesh, bands at 1 k-point): 10 s on 16 vCPUs (AMD EPYC).", "HSE06 single point, 3 runs (cell with vacuum): from 36 s (30 atoms, 9 k-points) to 1.9 min (60 atoms, 6 k-points) on 16 vCPUs (AMD EPYC), summing to 3.1 min.", "Together these used 5.3 vCPU-hours.", "These runs were for 3 cuts of its faces together."]}}